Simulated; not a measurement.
{"formula": "CdS", "space_group": "F-43m", "property": "sound speeds, the Debye temperature, and rough estimates of the thermal conductivity", "method": {"name": "Christoffel's equation for sound, starting from the crystal as relaxed in r²SCAN", "program": "dft", "run_in": "r²SCAN", "by_quantity": ["Debye temperature, longitudinal speed of sound, transverse speed of sound: r²SCAN, from the elastic constants"], "in_general": "The elastic constants, from strained cells in the ground state's own method, give the speeds and the Debye temperature. Cahill's model gives the conductivity of a glass, and Slack's formula a rough one for the crystal, with no scattering calculated and the anharmonicity guessed from Poisson's ratio. In our test on 51 measured crystals, with r²SCAN's elastic constants, Slack's was typically off by a factor of 2.6, either way. The ground state's own program gives the stresses. Our own scripts fit the elastic constants to them, and apply the published formulas."}, "structure": {"cell": {"a": 5.878}, "sites": [["Cd", "4a", 0, 0, 0], ["S", "4c", 0.25, 0.25, 0.25]], "relaxed_in": "r²SCAN", "starting_structure": "a measured one from the Crystallography Open Database"}, "values": {"longitudinal_sound_speed_of_a_polycrystal_in_km/s": 4.2, "shear_sound_speed_of_a_polycrystal_in_km/s": 1.9, "Debye_mean_of_the_sound_speeds_in_km/s": 2.11, "highest_sound_speed_in_any_direction_in_km/s": 4.48, "lowest_sound_speed_in_any_direction_in_km/s": 1.4, "acoustic_impedance_of_a_polycrystal_in_MRayl": 19.8, "Debye_temperature_from_the_elastic_constants_in_K": 214, "least_lattice_thermal_conductivity_at_300_K_by_Cahill's_model_in_W/(m_K)": 0.49, "lattice_thermal_conductivity_at_300_K_by_Slack's_formula_in_W/(m_K)": 2.4}, "notes_on_the_results": {"notes": ["Sound, from the elastic constants by the DFT code's r²SCAN: in a polycrystal 4.20 km/s lengthwise and 1.90 in shear, from a bulk modulus of 60.5 GPa, a shear modulus of 17.1 GPa and a density of 4.72 g/cm³. Its acoustic impedance is 19.8 MRayl.", "The three waves' speeds in km/s are 3.92, 2.34 and 2.34 along a. Over all directions they range from 1.40 to 4.48.", "Debye temperature: 214 K, from a mean speed of 2.11 km/s, which is over the single crystal's directions and weights the slowest waves most.", "Cahill's model gives 0.49 W/(m K) at 300 K for the conductivity that its lattice would have as a glass, which is roughly the least that it could have.", "Slack's formula gives 2.4 W/(m K) at 300 K, for 2 atoms in the primitive cell and a Grüneisen parameter of 2.32, which is only guessed from Poisson's ratio, 0.37. No scattering of phonons was calculated."]}, "run_times": {"this_calculation": ["r²SCAN relaxation in a fixed cell for the elastic constants, 2 runs (2 atoms, 7×7×7 k-mesh, 3 steps): 15 s each on 4 vCPUs (Intel Xeon)."]}}